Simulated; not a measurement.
{"material": "amorphous SiO₂/largely crystalline HfO₂ with an oxide layer of 50% Al and 50% Po", "family": "dipole layers between amorphous silica and largely crystalline hafnia", "design": {"dopant": "Al", "codopant": "Po", "share": 50}, "added_cations_1e14_per_cm2": {"Al": 3.63, "Po": 3.63}, "method": "Learned potentials made this structure. NEP89 quenched the two films, and PET-MAD relaxed them, and then, with every mass set to 25 u, melted the middle of the stack at 5000 K, held it at 3200 K for 4.5 ps, cooled it to 1400 K in 9 ps and then to 100 K, and relaxed it. r²SCAN at 500 eV (PAW, Γ point, dipole correction) then relaxed it for up to 12 steps, towards 0.12 eV/Å. Atoms tagged 0 stayed where the potentials put them, and those tagged 2 moved as one body. The undoped stacks' and crystalline oxides' values were calculated beforehand in the DFT code, with the same PAW files. A threshold shift is the vacuum step of a blank, which is the same stack with a layer of HfO₂, less this stack's.", "check_against_measurements": "This method missed its check: for six elements, differences between mean shifts were 0.32 V off, where 0.25 was allowed and predicting no change gives 0.44. That supports a large change's direction, and not its size. The other quantities are unchecked. Measured with Al alone, in other stacks: +40 mV for each 10¹⁴/cm² (Suarez-Segovia et al., IEEE Electron Device Letters), and +0.12 V for 0.56 nm of its oxide (Zheng et al., IEEE Transactions on Electron Devices, 2022). No measured shift was compared for Po.", "limits": "There is no silicon channel, gate metal or fixed charge, and the layer was put at the interface by hand. The potentials have no explicit long-range electrostatics. PET-MAD's energies favour large dipoles more than r²SCAN's do, so it probably exaggerates differences between layers. The slab's free faces can set its gap. The melt's height is fixed by an assumed volume for each oxide, which the added thickness mostly repeats.", "note": "This is one small glass. Its step scatters from glass to glass by 0.6 to 1.2 V, depending on the layer, so only the mean of many is a prediction. A state's shares are as the DFT code divides it among the atoms, and another division would give other shares.", "zero_of_the_shifts": "The blank only adds HfO₂ to HfO₂, which should shift nothing, yet its vacuum step lies 0.26 ± 0.05 V from that of the stack with no layer, for an unknown cause. So the zero of these shifts is unsure by about that much, and those from the blank were mostly more negative than the measured ones.", "threshold_shift_of_all_cells_V": {"mean": -0.625, "standard_error": 0.078, "cells": 123, "mean_from_the_stack_with_no_layer": -0.358}, "r2SCAN": {"vacuum_step_hafnia_less_silica_eV": 0.009, "slab_gap_eV": 2.673, "highest_filled_state_shares": {"O": 0.95, "Si": 0.0, "Hf": 0.05, "Po": 0.0, "Al": 0.0}, "lowest_empty_state_shares": {"O": 0.47, "Si": 0.0, "Hf": 0.05, "Po": 0.47, "Al": 0.01}, "threshold_shift_V": -1.704, "largest_force_left_eV_per_angstrom": 0.063, "dopants": {"Al": {"effective_coordination_number": 3.96, "oxygen_bond_angstrom": 1.766, "share_of_its_oxygens_on_Si": 0.33, "share_of_its_oxygens_on_Hf": 0.53}, "Po": {"effective_coordination_number": 3.69, "oxygen_bond_angstrom": 2.093, "share_of_its_oxygens_on_Si": 0.07, "share_of_its_oxygens_on_Hf": 0.71}}, "Si_O_Si_bridges": 44, "oxygens_on_one_Si": 8, "O_O_bonds": 0}, "structure_from_the_learned_potentials": {"cell_angstrom": [10.5, 10.5, 29.0], "elements": "O O O O O Si Si O O O O O O O Si O O Si O O O Si Si Si Si O O Si O O O Si O Si O O O O O O O Si O O O Si O Si O O Si Si O O Si O Si O O Si Si O O O Si O Si O O Si O Si O O O O Hf Hf O Hf Hf O O O O O O O O Hf O O Hf Hf O Hf O Hf Hf O O O Hf O Hf Hf O Hf O Hf O O O O Hf O Hf Hf O Hf O Hf O Hf O O O O O O O O O O O O O O O Hf Hf Hf O O O O O Po O O O Po O O O Al Al O O O O Po Al Al Po O", "tags": "0001000011000001111000010111010011111001001001101011111011010011100111102112122122111112222121222111112112221121221212221112111222121122212121121111111111111111111111", "positions_angstrom": [[8.595, 2.858, 5.266], [7.49, 2.323, 7.576], [4.572, 2.184, 7.861], [4.278, 5.921, 12.543], [8.938, 7.068, 8.518], [7.246, 3.088, 6.167], [4.482, 1.883, 6.272], [7.182, 4.684, 6.45], [7.82, 3.664, 12.112], [5.868, 10.428, 8.898], [0.291, 10.341, 7.931], [3.583, 8.041, 5.814], [9.866, 8.601, 6.225], [5.073, 6.066, 6.378], [10.054, 2.414, 5.868], [9.986, 4.935, 11.676], [1.963, 4.764, 12.046], [4.936, 1.265, 9.174], [3.549, 0.612, 9.791], [5.875, 2.416, 5.588], [7.478, 7.368, 6.416], [3.532, 6.531, 6.418], [8.811, 2.454, 8.498], [4.543, 7.346, 13.3], [6.568, 6.095, 6.953], [8.758, 3.695, 9.558], [1.984, 9.116, 10.509], [4.876, 3.007, 13.567], [2.935, 6.519, 7.939], [3.481, 4.94, 10.007], [10.207, 0.818, 5.53], [3.209, 9.513, 6.402], [4.161, 3.422, 12.169], [9.024, 10.32, 11.874], [10.097, 0.741, 12.699], [5.693, 1.637, 13.107], [9.025, 1.158, 9.349], [2.65, 5.409, 5.605], [6.499, 6.269, 8.574], [5.713, 2.025, 10.39], [4.184, 0.282, 6.026], [2.167, 3.931, 6.146], [1.03, 5.736, 9.696], [8.343, 9.506, 8.043], [10.048, 2.59, 7.478], [7.639, 6.892, 9.523], [5.994, 3.971, 14.186], [9.527, 10.202, 8.94], [7.887, 5.901, 10.731], [0.786, 3.398, 5.442], [3.536, 4.806, 11.646], [1.977, 8.464, 12.005], [9.656, 9.639, 10.485], [4.461, 8.504, 9.951], [0.851, 5.661, 11.308], [2.064, 4.099, 7.78], [3.238, 9.514, 9.574], [3.506, 8.293, 12.462], [1.741, 9.798, 5.806], [8.581, 4.461, 10.98], [8.673, 8.107, 7.249], [3.147, 9.31, 8.004], [1.001, 7.151, 11.965], [4.138, 7.589, 14.878], [5.858, 9.288, 10.102], [3.262, 2.797, 5.741], [2.335, 5.307, 8.851], [7.106, 8.297, 10.108], [5.71, 10.112, 11.496], [6.269, 1.13, 11.661], [4.35, 3.439, 17.702], [0.245, 10.005, 6.341], [3.959, 2.629, 23.667], [2.288, 1.208, 18.174], [3.063, 6.177, 18.392], [1.518, 2.628, 23.728], [8.954, 0.754, 19.489], [2.667, 4.378, 23.302], [9.167, 7.878, 21.713], [1.413, 9.86, 18.54], [0.079, 6.127, 22.203], [9.208, 9.633, 23.663], [5.02, 6.376, 20.03], [7.51, 0.83, 17.841], [1.56, 3.418, 17.177], [8.255, 7.908, 17.902], [0.286, 8.263, 15.378], [9.207, 2.632, 23.666], [6.766, 2.63, 23.72], [2.666, 0.878, 23.301], [6.447, 0.88, 21.902], [0.777, 5.613, 15.688], [7.913, 4.379, 23.295], [4.13, 4.536, 19.503], [1.518, 9.626, 23.726], [0.08, 2.63, 22.197], [9.17, 0.886, 21.71], [9.501, 7.845, 19.62], [4.456, 9.046, 16.163], [3.186, 0.098, 15.327], [1.346, 9.396, 13.16], [7.764, 6.51, 19.98], [2.666, 7.876, 23.303], [2.991, 8.981, 17.581], [8.426, 4.647, 19.738], [5.328, 6.13, 22.193], [6.443, 4.38, 21.904], [7.914, 7.879, 23.295], [7.883, 2.585, 19.668], [7.075, 1.002, 15.902], [3.919, 0.88, 21.716], [6.263, 9.704, 15.182], [6.767, 6.13, 23.719], [3.96, 9.632, 23.673], [6.627, 8.055, 19.307], [3.918, 7.884, 21.716], [3.734, 8.036, 19.388], [7.916, 0.88, 23.293], [1.195, 0.879, 21.912], [0.082, 9.627, 22.197], [10.27, 5.982, 20.014], [3.374, 2.103, 16.618], [0.009, 2.255, 19.795], [5.329, 2.63, 22.194], [7.941, 9.459, 19.862], [2.389, 9.235, 20.074], [2.234, 3.982, 19.538], [1.193, 4.38, 21.916], [1.52, 6.127, 23.734], [3.962, 6.13, 23.67], [5.207, 9.287, 20.025], [6.767, 9.63, 23.721], [5.082, 2.774, 20.077], [10.414, 9.696, 20.107], [9.164, 4.386, 21.711], [3.916, 4.384, 21.713], [9.208, 6.129, 23.675], [3.715, 2.658, 14.658], [1.195, 7.874, 21.914], [6.197, 2.433, 18.455], [5.328, 9.631, 22.198], [9.449, 8.943, 16.648], [6.989, 3.075, 16.577], [6.444, 7.881, 21.904], [7.849, 0.928, 11.599], [10.046, 0.078, 17.809], [0.786, 1.357, 14.975], [1.191, 5.429, 17.782], [6.09, 7.683, 13.186], [8.79, 10.438, 15.42], [0.36, 8.065, 18.067], [10.032, 6.626, 14.442], [8.416, 9.197, 12.854], [8.276, 7.639, 15.195], [5.139, 1.094, 16.88], [7.26, 8.63, 14.044], [1.418, 2.611, 18.834], [8.233, 2.127, 14.481], [8.542, 4.893, 14.832], [5.375, 8.073, 17.703], [9.013, 4.9, 17.767], [7.318, 5.099, 16.645], [9.645, 1.084, 14.358], [7.699, 3.68, 13.826], [2.161, 0.721, 13.665], [6.549, 4.529, 18.668]]}, "structure_after_r2SCAN": {"cell_angstrom": [10.5, 10.5, 29.0], "elements": "O O O O O Si Si O O O O O O O Si O O Si O O O Si Si Si Si O O Si O O O Si O Si O O O O O O O Si O O O Si O Si O O Si Si O O Si O Si O O Si Si O O O Si O Si O O Si O Si O O O O Hf Hf O Hf Hf O O O O O O O O Hf O O Hf Hf O Hf O Hf Hf O O O Hf O Hf Hf O Hf O Hf O O O O Hf O Hf Hf O Hf O Hf O Hf O O O O O O O O O O O O O O O Hf Hf Hf O O O O O Po O O O Po O O O Al Al O O O O Po Al Al Po O", "tags": "0001000011000001111000010111010011111001001001101011111011010011100111102112122122111112222121222111112112221121221212221112111222121122212121121111111111111111111111", "positions_angstrom": [[8.595, 2.858, 5.266], [7.49, 2.323, 7.576], [4.572, 2.184, 7.861], [4.234, 5.796, 12.542], [8.938, 7.068, 8.518], [7.246, 3.088, 6.167], [4.482, 1.883, 6.272], [7.182, 4.684, 6.45], [7.769, 3.597, 12.042], [5.851, 10.397, 8.871], [0.291, 10.341, 7.931], [3.583, 8.041, 5.814], [9.866, 8.601, 6.225], [5.073, 6.066, 6.378], [10.054, 2.414, 5.868], [9.963, 4.864, 11.651], [1.928, 4.652, 11.997], [4.928, 1.237, 9.161], [3.547, 0.582, 9.797], [5.875, 2.416, 5.588], [7.478, 7.368, 6.416], [3.532, 6.531, 6.418], [8.811, 2.454, 8.498], [4.544, 7.246, 13.226], [6.568, 6.095, 6.953], [8.739, 3.714, 9.519], [1.972, 9.042, 10.469], [4.836, 2.915, 13.517], [2.935, 6.519, 7.939], [3.472, 4.918, 9.991], [10.207, 0.818, 5.53], [3.209, 9.513, 6.402], [4.123, 3.31, 12.108], [9.021, 10.223, 11.836], [10.094, 0.648, 12.631], [5.684, 1.558, 13.075], [9.034, 1.161, 9.355], [2.65, 5.409, 5.605], [6.499, 6.269, 8.574], [5.73, 1.98, 10.371], [4.184, 0.282, 6.026], [2.167, 3.931, 6.146], [1.007, 5.699, 9.67], [8.343, 9.506, 8.043], [10.048, 2.59, 7.478], [7.643, 6.884, 9.523], [5.951, 3.888, 14.118], [9.527, 10.202, 8.94], [7.89, 5.895, 10.733], [0.786, 3.398, 5.442], [3.507, 4.71, 11.621], [1.966, 8.38, 11.962], [9.67, 9.586, 10.443], [4.457, 8.458, 9.91], [0.834, 5.58, 11.276], [2.064, 4.099, 7.78], [3.233, 9.482, 9.57], [3.496, 8.177, 12.381], [1.741, 9.798, 5.806], [8.546, 4.434, 10.956], [8.673, 8.107, 7.249], [3.147, 9.31, 8.004], [0.993, 7.063, 11.935], [4.175, 7.496, 14.792], [5.843, 9.251, 10.073], [3.262, 2.797, 5.741], [2.335, 5.307, 8.851], [7.112, 8.291, 10.092], [5.664, 10.061, 11.468], [6.264, 1.06, 11.631], [4.326, 3.183, 17.548], [0.245, 10.005, 6.341], [3.948, 2.326, 23.498], [2.257, 0.964, 18.068], [3.027, 5.931, 18.246], [1.506, 2.325, 23.558], [8.926, 0.464, 19.347], [2.655, 4.075, 23.133], [9.156, 7.574, 21.544], [1.415, 9.601, 18.42], [0.067, 5.824, 22.034], [9.196, 9.33, 23.494], [5.021, 6.091, 19.861], [7.488, 0.545, 17.686], [1.518, 3.171, 17.043], [8.263, 7.613, 17.734], [0.271, 8.082, 15.207], [9.196, 2.329, 23.496], [6.754, 2.327, 23.551], [2.654, 0.575, 23.132], [6.435, 0.577, 21.733], [0.684, 5.426, 15.609], [7.901, 4.076, 23.125], [4.111, 4.266, 19.364], [1.506, 9.323, 23.557], [0.069, 2.326, 22.028], [9.158, 0.583, 21.54], [9.502, 7.552, 19.455], [4.504, 8.932, 16.113], [3.152, -0.053, 15.191], [1.348, 9.329, 13.094], [7.775, 6.201, 19.796], [2.655, 7.574, 23.134], [3.006, 8.771, 17.458], [8.384, 4.312, 19.611], [5.317, 5.827, 22.024], [6.431, 4.077, 21.734], [7.902, 7.576, 23.126], [7.821, 2.271, 19.53], [7.085, 0.798, 15.761], [3.908, 0.577, 21.546], [6.292, 9.529, 15.023], [6.755, 5.827, 23.55], [3.948, 9.329, 23.504], [6.623, 7.759, 19.163], [3.906, 7.581, 21.547], [3.714, 7.762, 19.269], [7.904, 0.577, 23.124], [1.183, 0.576, 21.742], [0.07, 9.324, 22.027], [10.291, 5.677, 19.804], [3.3, 1.88, 16.507], [-0.04, 2.021, 19.645], [5.317, 2.326, 22.025], [7.938, 9.159, 19.689], [2.356, 8.939, 19.949], [2.192, 3.748, 19.372], [1.181, 4.077, 21.747], [1.508, 5.824, 23.564], [3.951, 5.827, 23.5], [5.196, 8.999, 19.855], [6.756, 9.328, 23.552], [5.02, 2.472, 19.909], [10.392, 9.406, 19.939], [9.152, 4.083, 21.541], [3.904, 4.081, 21.544], [9.196, 5.826, 23.505], [3.66, 2.518, 14.56], [1.183, 7.571, 21.745], [6.142, 2.125, 18.321], [5.317, 9.328, 22.028], [9.439, 8.723, 16.508], [6.916, 2.83, 16.446], [6.433, 7.578, 21.735], [7.834, 0.819, 11.567], [10.051, -0.169, 17.669], [0.832, 1.299, 14.852], [1.159, 5.186, 17.705], [6.087, 7.554, 13.013], [8.836, 10.3, 15.316], [0.362, 7.806, 17.897], [10.003, 6.429, 14.353], [8.438, 9.052, 12.759], [8.252, 7.458, 15.051], [5.08, 0.782, 16.75], [7.262, 8.456, 13.909], [1.37, 2.367, 18.692], [8.231, 1.986, 14.364], [8.486, 4.729, 14.77], [5.409, 7.819, 17.535], [8.983, 4.542, 17.642], [7.285, 4.838, 16.59], [9.675, 0.986, 14.296], [7.652, 3.539, 13.76], [2.184, 0.624, 13.574], [6.497, 4.228, 18.56]]}, "run_times": ["melt and quench of 2 cells with the learned potential PET-MAD, 64 runs (166 atoms): 2,505 to 5,119 s each on 4 vCPUs (AMD EPYC, Intel Xeon).", "r²SCAN relaxation, 127 runs (166 atoms): 404 to 3,787 s each on 16 vCPUs (AMD EPYC, Intel Xeon).", "HSE06 single point, 4 runs (166 atoms): 652 to 1,815 s each on 16 vCPUs (AMD EPYC, Intel Xeon)."]}